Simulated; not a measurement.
{"about": "The threshold displacement energy is the least kinetic energy that one atom of a crystal has to be given for a defect to be left behind. It decides which ions and electrons damage the crystal in plasma etching, ion implantation and electron microscopy, and it depends strongly on the direction of the kick.", "case": "N, bonded to 3 B, in BN (hexagonal BN structure), kicked in one direction (random direction 2, along [0.76 −1 0.24 −0.22], 24° from pointing at a bonded neighbour)", "series": ["Displacing N, bonded to 3 B, in BN (hexagonal BN structure), as the kick's direction (indexed in hexagonal axes) changes", "Displacing an atom X, bonded to 3 A, in crystals AX of the hexagonal BN structure, with the kick's direction fixed (random direction 2, along [0.76 −1 0.24 −0.22], 24° from pointing at a bonded neighbour), as the crystal changes"], "method": "Born–Oppenheimer molecular dynamics in r²SCAN, in VASP (plane waves to 400 eV, the PAW files B_GW, N_GW_new, the Γ point alone, no spin, and Gaussian smearing of 0.1 eV), in a cell of 192 atoms at the lattice constants of r²SCAN+rVV10. One atom of the relaxed crystal is given the kick, and our own velocity Verlet integrator moves the atoms on VASP's forces. Friction on the half of the atoms that lie farthest from the kick stands in for the rest of the crystal. A trajectory ends once every atom is back on a site of its own element, though not necessarily its first one, or once the damage has stopped changing. What is left is then relaxed, and counts as damage if an atom is still out of place and the cell lies over 0.5 eV above the perfect one. The kick is raised in strides of 20%, or more while no atom gets far, and the first stride that leaves damage is halved. Where an atom first went over 1.8 bonds and came back, at under two thirds of the threshold, the kicks 9.5% on either side are tried too. This is the bulk crystal, in which the next layer stops an atom that would leave a monolayer.", "limits": "The nuclei are classical and start at rest, with no thermal or zero-point motion, which would blur the threshold. The electrons stay in their lowest state without spin, so excited states and doping play no part. The cell as a whole is neutral, though a vacancy and an interstitial in it can take opposite charges. Damage counts as lasting if it's still there at the end, however small the barrier to its healing, so much of it may not survive at room temperature. A stronger kick doesn't always leave more damage, and a narrow window of damage can be missed between the kicks that were tried, or below them.", "tests_of_the_method": "The cell's size, the friction and the rules for ending a trajectory were tested without DFT, on 180 thresholds in eight classical models of Si, diamond, SiC, GaN, CdTe, quartz and MgO, against longer runs in cells of about 4,000 atoms with no friction, and with the damage relaxed in both. Of the thresholds for any damage, 60% were the same and 86% within 20%, but 8% differed by over a factor of 1.5, and those for a vacancy and an interstitial did about as well. In the same models a search in steps of 9.5% found a lower window of damage in a tenth of the cases, a median 30% lower. The PAW files' errors at short range are from two free atoms' energy in r²SCAN, in VASP at 400 eV, less that with all electrons, in PySCF. Of 24 relaxed vacancy–interstitial pairs that were drawn at random (in Al2O3, AlN, GaAs, Ge, MgO, Si3N4, SiC, SiGe, SiO2), and run for 0.5 ps at about 250 K, 24 lasted. ", "lab_check": "In crystals of this sort these thresholds haven't been checked against measurements. In oxides, the same method's least thresholds for O came out 60% and 72% under two measured ones.", "crystal_in_r²SCAN": {"name": "BN (hexagonal BN structure)", "axes_in_which_directions_are_indexed_Å": {"a": [2.498, 0.0, 0.0], "b": [-1.249, 2.164, 0.0], "c": [0.0, 0.0, 6.498]}, "volume_per_atom_Å³": 8.78, "masses_Da": {"B": 10.81, "N": 14.01}, "shortest_distance_between_the_supercell's_images_Å": 13.0, "the_struck_atom's_bonds_Å": {"B": [1.44, 1.44, 1.44]}, "note": "The cell, and so its axes and volume, are r²SCAN+rVV10's.", "the_struck_atom's_Bader_charge": -2.21, "mean_Bader_charges": {"B": 2.21, "N": -2.22}}, "direction": {"name": "random direction 2, along [0.76 −1 0.24 −0.22], 24° from pointing at a bonded neighbour", "unit_vector": [0.681, -0.645, -0.346], "atoms_near_its_line": [{"element": "B", "ahead_Å": 1.32, "aside_Å": 0.59}, {"element": "N", "ahead_Å": 2.25, "aside_Å": 1.09}, {"element": "B", "ahead_Å": 3.56, "aside_Å": 1.37}]}, "threshold_displacement_energy_in_r²SCAN": {"for_any_lasting_damage": {"eV": 31.1, "between_eV": [29.7, 32.6]}, "for_a_vacancy_and_an_interstitial": {"eV": 31.1, "between_eV": [29.7, 32.6]}, "about": "Each is the middle of the two kicks that it lies between. The second needs an empty site: one that is left over when as many sites as possible are each given an atom of their own, within 0.8 of their shortest bond, or 0.65 for an atom of another element that has a nearer site. The second is usually sought up to three times the first, or 153 eV. The first also counts switched bonds and swapped atoms, if they cost over 0.5 eV. Either counts damage among any of the crystal's elements, and not only the struck one."}, "kicks_tried_in_r²SCAN": [{"kick_eV": 11.9, "outcome": "no damage: the crystal healed", "farthest_move_of_the_struck_atom_Å": 0.93, "most_kinetic_energy_of_another_atom_eV": 3.7, "fs": 66, "steps": 37, "drift_in_energy_as_percent_of_the_kick": 1.2}, {"kick_eV": 17.2, "outcome": "no damage: the crystal healed", "farthest_move_of_the_struck_atom_Å": 1.45, "most_kinetic_energy_of_another_atom_eV": 5.6, "fs": 83, "steps": 50, "drift_in_energy_as_percent_of_the_kick": 0.3}, {"kick_eV": 20.6, "outcome": "no damage: the crystal healed", "farthest_move_of_the_struck_atom_Å": 1.62, "most_kinetic_energy_of_another_atom_eV": 6.9, "fs": 86, "steps": 54, "drift_in_energy_as_percent_of_the_kick": 0.2}, {"kick_eV": 24.8, "outcome": "no damage: the crystal healed", "farthest_move_of_the_struck_atom_Å": 1.79, "most_kinetic_energy_of_another_atom_eV": 8.3, "fs": 84, "steps": 58, "drift_in_energy_as_percent_of_the_kick": 0.1}, {"kick_eV": 29.7, "outcome": "no damage: the crystal healed", "farthest_move_of_the_struck_atom_Å": 2.3, "most_kinetic_energy_of_another_atom_eV": 10.1, "fs": 150, "steps": 90, "drift_in_energy_as_percent_of_the_kick": 0.0}, {"kick_eV": 32.6, "outcome": "damage (empty sites: 1 N; atoms between sites or sharing one: 1 N; atoms that are shifted, but keep their neighbours: 1 B)", "farthest_move_of_the_struck_atom_Å": 3.33, "most_kinetic_energy_of_another_atom_eV": 11.0, "stored_energy_eV": 9.33, "fs": 209, "steps": 98, "drift_in_energy_as_percent_of_the_kick": -0.4}, {"kick_eV": 35.7, "outcome": "damage (empty sites: 1 N; atoms between sites or sharing one: 1 N; atoms that are shifted, but keep their neighbours: 1 B)", "farthest_move_of_the_struck_atom_Å": 3.03, "most_kinetic_energy_of_another_atom_eV": 11.9, "stored_energy_eV": 9.3, "fs": 321, "steps": 141, "drift_in_energy_as_percent_of_the_kick": -0.7}], "course_of_the_weakest_damaging_kick_in_r²SCAN": {"kick_eV": 32.6, "columns": ["fs", "the struck atom's distance from its site, Å", "its kinetic energy, eV", "the cell's potential energy, eV"], "rows": [[2.66, 0.53, 21.85, 9.87], [3.76, 0.7, 14.11, 13.87], [5.73, 0.92, 10.15, 10.76], [8.14, 1.14, 8.73, 13.71], [11.53, 1.41, 6.94, 17.5], [18.23, 1.84, 4.93, 20.79], [26.29, 2.14, 3.86, 21.36], [38.71, 2.55, 2.4, 21.62], [57.81, 2.9, 0.17, 21.33], [88.84, 3.24, 0.48, 19.68], [131.97, 2.86, 0.3, 18.09], [196.59, 2.6, 0.04, 14.89]], "highest_potential_energy": {"eV": 22.77, "as_percent_of_the_kick": 70, "fs": 30.8, "the_struck_atom's_distance_from_its_site_Å": 2.25}, "most_kinetic_energy_of_another_atom": {"element": "B", "eV": 10.97, "fs": 5.7}, "closest_approaches_Å": {"B–B": 1.69, "B–N": 0.98, "N–N": 1.4}, "error_of_the_PAW_files_for_two_free_atoms_that_close_as_percent_of_the_kick": {"B–N": -0.2, "N–N": 0.1}}, "what_it_leaves_in_r²SCAN": {"kick_eV": 32.6, "the_struck_atom_ends": "between sites, 2.5 Å from its start", "empty_sites": [{"element": "N", "from_the_struck_atom's_site_Å": 0.0}], "atoms_out_of_place": 2, "those_atoms": [{"atom": "the struck N (number 2)", "moved_Å": 2.51, "nearest_site": "N", "from_that_site_Å": 1.5, "from_the_nearest_empty_site_or_its_periodic_image_Å": 2.51, "neighbours_Å": [["B", 1.41], ["B", 1.48], ["N", 1.51]]}, {"atom": "another B (number 161)", "moved_Å": 0.71, "nearest_site": "B", "from_that_site_Å": 0.71, "from_the_nearest_empty_site_or_its_periodic_image_Å": 1.94, "neighbours_Å": [["N", 1.41], ["N", 1.44], ["N", 1.46]], "note": "It keeps the neighbours that it started with."}], "atoms_that_took_a_like_atom's_site": 0, "stored_energy_eV": 9.33, "stored_as_percent_of_the_kick": 29}, "energies_by_method": {"about": "Single points in VASP, without spin, on the r²SCAN structures from the kick of 32.6 eV, each less the perfect cell's energy in the same method. They show how far the methods agree on the energies behind the threshold, and aren't thresholds themselves.", "potential_energy_of_its_highest_frame": {"r²SCAN": {"eV": 22.77}, "PBEsol": {"eV": 21.63, "percent_over_r²SCAN": -5.0}, "RPBE": {"eV": 21.91, "percent_over_r²SCAN": -3.8}, "HSE06": {"eV": 22.96, "percent_over_r²SCAN": 0.9}, "with_other_settings": {"r²SCAN on four k-points": {"eV": 22.78, "percent_over_r²SCAN": 0.0}}, "the_methods_agree_on_its_sign": true}, "energy_stored_in_the_relaxed_damage": {"r²SCAN": {"eV": 9.32}, "PBEsol": {"eV": 8.77, "percent_over_r²SCAN": -6.0}, "RPBE": {"eV": 8.89, "percent_over_r²SCAN": -4.7}, "HSE06": {"eV": 9.42, "percent_over_r²SCAN": 1.0}, "with_other_settings": {"r²SCAN on four k-points": {"eV": 9.34, "percent_over_r²SCAN": 0.2}}, "the_methods_agree_on_its_sign": true}, "spin": "In r²SCAN, a start from parallel moments on the atoms around the damage finds no lower state with spin."}, "projectiles_from_r²SCAN's_threshold_for_any_damage": {"about": "The least energy with which each could hand a free atom of this element 31.1 eV, in one head-on collision. These aren't a real ion's thresholds: it loses energy on its way in and pushes on several atoms at once, but in a compound can hand on more by way of another element's atom.", "ions_eV": {"H": 124.0, "He": 45.0, "B": 31.6, "F": 31.8, "Ar": 40.5, "As": 58.6, "Xe": 89.3}, "electron_keV": 170.0}, "structures": {"about": "Lengths are in Å, positions are Cartesian, and atoms are counted from 0.", "primitive_cell": {"symbols": ["B", "B", "N", "N"], "cell": [[2.4985, 0.0, 0.0], [-1.2492, 2.1637, 0.0], [0.0, 0.0, 6.4979]], "positions": [[0.0, 1.4425, 1.6245], [1.2492, 0.7212, 4.8734], [0.0, 1.4425, 4.8734], [1.2492, 0.7212, 1.6245]]}, "struck_atom_of_the_primitive_cell": 2, "supercell_in_primitive_vectors": [[0, 0, 2], [5, 4, 1], [-1, 4, 1]], "struck_atom_of_the_supercell": {"number": 2, "starts_at": [0.0, 1.442, 4.873]}, "supercell_after_the_kick_of_32.6_eV": {"symbols": ["B", "B", "N", "N", "B", "B", "N", "N", "B", "B", "N", "N", "B", "B", "N", "N", "B", "B", "N", "N", "B", "B", "N", "N", "B", "B", "N", "N", "B", "B", "N", "N", "B", "B", "N", "N", "B", "B", "N", "N", "B", "B", "N", "N", "B", "B", "N", "N", "B", "B", "N", "N", "B", "B", "N", "N", "B", "B", "N", "N", "B", "B", "N", "N", "B", "B", "N", "N", "B", "B", "N", "N", "B", "B", "N", "N", "B", "B", "N", "N", "B", "B", "N", "N", "B", "B", "N", "N", "B", "B", "N", "N", "B", "B", "N", "N", "B", "B", "N", "N", "B", "B", "N", "N", "B", "B", "N", "N", "B", "B", "N", "N", "B", "B", "N", "N", "B", "B", "N", "N", "B", "B", "N", "N", "B", "B", "N", "N", "B", "B", "N", "N", "B", "B", "N", "N", "B", "B", "N", "N", "B", "B", "N", "N", "B", "B", "N", "N", "B", "B", "N", "N", "B", "B", "N", "N", "B", "B", "N", "N", "B", "B", "N", "N", "B", "B", "N", "N", "B", "B", "N", "N", "B", "B", "N", "N", "B", "B", "N", "N", "B", "B", "N", "N", "B", "B", "N", "N", "B", "B", "N", "N"], "cell": [[0.0, 0.0, 12.9958], [7.4954, 8.6549, 6.4979], [-7.4954, 8.6549, 6.4979]], "positions": [[0.06, 1.49, 1.51], [1.13, 0.93, 4.93], [-1.09, 0.16, 3.01], [1.26, 0.72, 1.5], [0.0, 1.44, 8.14], [1.21, 0.73, 11.35], [-0.04, 1.46, 11.36], [1.25, 0.72, 8.15], [-1.24, 3.6, 8.11], [-0.05, 2.91, 11.35], [-1.31, 3.63, 11.35], [0.01, 2.88, 8.13], [-1.24, 3.62, 14.53], [0.09, 2.75, 17.89], [-1.2, 3.49, 17.83], [0.02, 2.91, 14.5], [-2.49, 5.76, 8.09], [-1.32, 5.08, 11.36], [-2.57, 5.81, 11.36], [-1.24, 5.04, 8.1], [-2.5, 5.77, 14.6], [-1.24, 4.98, 17.84], [-2.49, 5.73, 17.83], [-1.24, 5.05, 14.58], [-3.74, 7.93, 8.05], [-2.57, 7.25, 11.37], [-3.82, 7.98, 11.39], [-2.49, 7.21, 8.08], [-3.74, 7.93, 14.63], [-2.51, 7.19, 17.84], [-3.76, 7.93, 17.83], [-2.49, 7.21, 14.62], [-4.98, 10.09, 8.05], [-3.8, 9.42, 11.38], [-5.04, 10.16, 11.39], [-3.74, 9.37, 8.07], [-4.99, 10.09, 14.63], [-3.78, 9.37, 17.85], [-5.03, 10.1, 17.84], [-3.74, 9.37, 14.63], [1.26, 3.6, 8.12], [2.45, 2.89, 11.37], [1.2, 3.62, 11.36], [2.5, 2.88, 8.12], [1.27, 3.62, 14.56], [2.51, 2.93, 17.89], [1.24, 3.61, 17.89], [2.51, 2.89, 14.58], [0.01, 5.76, 8.11], [1.19, 5.06, 11.38], [-0.06, 5.79, 11.37], [1.26, 5.04, 8.11], [0.01, 5.77, 14.6], [1.23, 5.06, 17.87], [-0.02, 5.76, 17.86], [1.26, 5.06, 14.61], [-1.24, 7.93, 8.1], [-0.07, 7.23, 11.38], [-1.32, 7.96, 11.38], [0.01, 7.21, 8.1], [-1.24, 7.93, 14.62], [-0.03, 7.21, 17.86], [-1.28, 7.93, 17.85], [0.01, 7.21, 14.63], [-2.49, 10.09, 8.11], [-1.3, 9.4, 11.38], [-2.55, 10.13, 11.37], [-1.24, 9.37, 8.11], [-2.49, 10.09, 14.62], [-1.29, 9.38, 17.87], [-2.53, 10.11, 17.87], [-1.24, 9.37, 14.62], [-3.74, 12.25, 14.6], [-2.54, 11.55, 17.91], [-3.8, 12.27, 17.91], [-2.49, 11.53, 14.61], [-3.74, 12.26, 21.13], [-2.52, 11.57, 24.37], [-3.76, 12.3, 24.37], [-2.49, 11.54, 21.14], [2.51, 5.76, 8.1], [3.68, 5.05, 11.47], [2.43, 5.78, 11.43], [3.75, 5.04, 8.09], [2.51, 5.77, 14.65], [3.73, 5.09, 17.88], [2.47, 5.79, 17.87], [3.76, 5.05, 14.67], [1.26, 7.93, 8.1], [2.43, 7.22, 11.44], [1.18, 7.95, 11.41], [2.51, 7.21, 8.1], [1.26, 7.93, 14.64], [2.47, 7.23, 17.87], [1.21, 7.95, 17.87], [2.51, 7.21, 14.66], [0.01, 10.09, 8.12], [1.19, 9.39, 11.41], [-0.05, 10.12, 11.39], [1.25, 9.37, 8.11], [0.01, 10.09, 14.62], [1.21, 9.4, 17.87], [-0.04, 10.12, 17.88], [1.26, 9.37, 14.64], [-1.24, 12.26, 14.59], [-0.05, 11.57, 17.91], [-1.3, 12.28, 17.94], [0.01, 11.53, 14.6], [-1.24, 12.26, 21.16], [-0.03, 11.56, 24.37], [-1.27, 12.29, 24.36], [0.01, 11.54, 21.14], [-2.49, 14.42, 14.59], [-1.3, 13.73, 18.01], [-2.57, 14.42, 18.07], [-1.24, 13.69, 14.58], [-2.49, 14.42, 21.18], [-1.27, 13.73, 24.37], [-2.52, 14.46, 24.38], [-1.24, 13.7, 21.18], [3.77, 7.92, 8.12], [4.91, 7.2, 11.58], [3.67, 7.93, 11.47], [5.0, 7.19, 8.14], [3.76, 7.93, 14.67], [4.97, 7.24, 17.88], [3.71, 7.96, 17.88], [5.0, 7.21, 14.69], [2.5, 10.1, 8.1], [3.67, 9.38, 11.38], [2.44, 10.11, 11.42], [3.75, 9.38, 8.1], [2.51, 10.09, 14.63], [3.7, 9.41, 17.87], [2.45, 10.13, 17.87], [3.76, 9.37, 14.65], [1.26, 12.25, 14.58], [2.44, 11.58, 17.88], [1.19, 12.3, 17.91], [2.51, 11.53, 14.61], [1.25, 12.26, 21.13], [2.47, 11.55, 24.37], [1.23, 12.28, 24.36], [2.5, 11.54, 21.1], [0.02, 14.41, 14.52], [1.18, 13.75, 17.94], [-0.06, 14.47, 18.02], [1.27, 13.69, 14.53], [0.0, 14.42, 21.17], [1.23, 13.72, 24.35], [-0.02, 14.45, 24.36], [1.25, 13.7, 21.15], [-1.21, 16.53, 14.88], [-0.09, 15.93, 18.03], [-1.35, 16.59, 18.1], [0.03, 15.84, 14.49], [-1.24, 16.59, 21.16], [-0.03, 15.89, 24.37], [-1.28, 16.62, 24.37], [0.0, 15.86, 21.17], [4.95, 10.14, 8.06], [5.92, 9.12, 10.79], [4.91, 10.08, 11.19], [6.25, 9.46, 8.15], [5.01, 10.09, 14.64], [6.2, 9.4, 17.86], [4.95, 10.13, 17.87], [6.25, 9.37, 14.66], [3.76, 12.25, 14.6], [4.94, 11.58, 17.86], [3.68, 12.31, 17.87], [5.01, 11.53, 14.62], [3.74, 12.28, 21.07], [4.99, 11.49, 24.28], [3.74, 12.25, 24.35], [4.99, 11.56, 21.01], [2.51, 14.42, 14.54], [3.67, 13.76, 17.87], [2.41, 14.51, 17.91], [3.76, 13.7, 14.58], [2.5, 14.43, 21.13], [3.74, 13.69, 24.34], [2.49, 14.42, 24.34], [3.75, 13.71, 21.1], [1.26, 16.57, 14.5], [2.39, 15.97, 17.92], [1.13, 16.74, 17.97], [2.51, 15.86, 14.51], [1.25, 16.59, 21.15], [2.48, 15.87, 24.34], [1.22, 16.6, 24.34], [2.5, 15.87, 21.14]]}}, "run_times": ["r²SCAN+rVV10 relaxation of the crystal's own cell in VASP (4 atoms): 203 s on 16 vCPUs (Intel Xeon).", "r²SCAN relaxation in VASP (192 atoms): 272 s on 32 vCPUs (Intel Xeon).", "a leg of a r²SCAN trajectory in VASP, 8 runs (192 atoms): 1,137 to 3,638 s each on 32 vCPUs (AMD EPYC, Intel Xeon).", "r²SCAN relaxation after a trajectory, in VASP, 2 runs (192 atoms): 507 to 563 s each on 32 vCPUs (AMD EPYC).", "single points in VASP (r²SCAN, PBEsol, RPBE), 3 runs (192 atoms): 157 to 176 s each on 32 vCPUs (AMD EPYC).", "single point in VASP (r²SCAN), 4 runs (192 atoms): 208 to 555 s each on 32 vCPUs (AMD EPYC, Intel Xeon).", "single points in VASP (r²SCAN, HSE06), 3 runs (192 atoms): 625 to 977 s each on 32 vCPUs (AMD EPYC).", "r²SCAN single point in VASP, with Bader's charges by critic2 (192 atoms): 228 s on 32 vCPUs (AMD EPYC)."]}